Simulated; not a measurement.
{"formula": "As8Te3", "space_group": "R-3m", "property": "electric field gradients and quadrupole couplings", "method": {"name": "r²SCAN+rVV10", "program": "dft", "known_error": "In our tests on 74 crystals, 83 quadrupole couplings of various elements lay typically 10% from the measured ones, and within 25% four times in five, though small ones can be far off."}, "notes": ["The gradients are for atoms at rest. Vzz is the tensor's principal value of largest size. A coupling is the size of eQVzz/h, for the isotope's tabulated quadrupole moment Q (Stone, IAEA, INDC(NDS)-0833, 2021). A site's number counts its element's sites in the structure's order.", "Spin–orbit coupling is left out, which can move the gradients at and beside Te. In our tests it moved some heavy elements' by next to nothing, and Bi's in Bi₂Se₃ by over half."], "caution": "Some of these results are doubtful; see the notes after them.", "values": {"sites": {"As1": {"Vzz_1e21_V_per_m2": -7.78, "asymmetry": 0.0, "Vzz_axis": "along c", "isotope": "75As", "quadrupole_coupling_size_MHz": 58.5, "highest_NQR_line_MHz": 29.3}, "As2": {"Vzz_1e21_V_per_m2": -7.68, "asymmetry": 0.0, "Vzz_axis": "along c", "isotope": "75As", "quadrupole_coupling_size_MHz": 57.8, "highest_NQR_line_MHz": 28.9}, "As3": {"Vzz_1e21_V_per_m2": 4.23, "asymmetry": 0.0, "Vzz_axis": "along c", "isotope": "75As", "quadrupole_coupling_size_MHz": 31.8, "highest_NQR_line_MHz": 15.9}, "As4": {"Vzz_1e21_V_per_m2": -7.21, "asymmetry": 0.0, "Vzz_axis": "along c", "isotope": "75As", "quadrupole_coupling_size_MHz": 54.3, "highest_NQR_line_MHz": 27.1}, "Te1": {"Vzz_1e21_V_per_m2": 16.8, "asymmetry": 0.0}, "Te2": {"Vzz_1e21_V_per_m2": 1.63, "asymmetry": 0.0}}}, "structure": {"cell": {"a": 3.888, "c": 61.646}, "sites": [["As", "6c", 0, 0, 0.1015], ["As", "6c", 0, 0, 0.1766], ["As", "6c", 0, 0, 0.3644], ["As", "6c", 0, 0, 0.455], ["Te", "3a", 0, 0, 0], ["Te", "6c", 0, 0, 0.2756]], "relaxed_in": "r²SCAN+rVV10", "starting_structure": "a calculated one from the Alexandria database"}, "ground_state": {"method": "r²SCAN+rVV10", "program": "dft", "energy_above_hull_meV_per_atom": 46, "magnetic_order": "none"}, "notes_on_the_results": {"notes": ["By Löwdin's projections, As1's p orbital along the axis of Vzz holds 1.18 electrons, and the two across it 1.01 each on average; As2's p orbital along the axis of Vzz holds 1.16 electrons, and the two across it 1.01 each on average; As4's p orbital along the axis of Vzz holds 1.14 electrons, and the two across it 1.01 each on average. These counts move charge from anions to cations, so they compare only between sites with like neighbours, and to about 0.03 electron. In our tests an imbalance of under 0.2 electron followed the gradient poorly.", "At Te1 and Te2, a coarser mesh of k-points may change the gradient by up to a quarter, or by 0.04 × 10²¹ V/m² where it is small."]}, "run_times": {"this_property": ["r²SCAN+rVV10 single point with electric field gradients, 2 runs (11 atoms): 9 s (338 k-points) and 15 s (1,024 k-points) on 16 vCPUs (AMD EPYC).", "r²SCAN+rVV10 single point (11 atoms, 338 k-points): 15 s on 16 vCPUs (AMD EPYC).", "Together these used 10 vCPU-minutes."]}}